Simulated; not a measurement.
{"formula": "Ga4As3P", "space_group": "P-43m", "property": "Seebeck coefficient against doping and temperature", "of": {"carriers": "holes"}, "method": {"name": "Boltzmann equation at a constant relaxation time, on r²SCAN's bands with spin–orbit coupling", "program": "The DFT code and BoltzTraP2 26.3.1"}, "notes": ["BoltzTraP2 interpolated the bands from 142 k-points that symmetry leaves distinct, and misses further points near the edges by about 2 meV.", "Each mass is that of one parabolic band with as many holes and the same conductivity or Seebeck coefficient.", "While one sign of carrier conducts, the coefficient depends on how the relaxation time changes with energy, and not on its length. The second set of values has scattering in proportion to the density of states, which in doped crystals missed measurements by more, nearly always falling short, and sometimes had the wrong sign.", "Doping only moves the Fermi level in the static crystal's bands, which is crude at 10²¹ per cm³. Phonon drag and polarons are left out, and whether the crystal can be so doped or so heated isn't calculated.", "The remaining notes are on the crystal's structure and ground state.", "The gap in r²SCAN is typically 20 to 30% too narrow, by our tests."], "caution": "Some of these results are doubtful; see the notes after them.", "structure": {"cell": {"a": 5.611}, "sites": [["Ga", "4e", 0.2457, 0.2457, 0.2457], ["As", "3c", 0, 0.5, 0.5], ["P", "1a", 0, 0, 0]], "relaxed_in": "r²SCAN", "starting_structure": "an ordered model of a disordered alloy, made by putting other elements into a structure from the Materials Project or the Crystallography Open Database and relaxing it with the learned potential PET-OMat"}, "values": {"net_doping_per_cm3": [1e+18, 1e+19, 1e+20, 1e+21], "seebeck_coefficient_microvolt_per_K": {"300 K": [444, 253, 106, 40], "600 K": [561, 366, 190, 76], "900 K": [634, 438, 252, 108]}, "seebeck_coefficient_with_scattering_by_density_of_states_microvolt_per_K": {"300 K": [375, 188, 54, 22], "600 K": [478, 284, 116, 41], "900 K": [532, 349, 169, 61]}, "conductivity_over_relaxation_time_1e18_per_ohm_m_s": {"300 K": [0.068, 0.67, 6.1, 56], "600 K": [0.062, 0.62, 6.0, 56], "900 K": [0.059, 0.59, 5.8, 56]}, "undoped_seebeck_coefficient_microvolt_per_K": {"900 K": -405}, "undoped_seebeck_coefficient_with_scattering_by_density_of_states_microvolt_per_K": {"900 K": -648}, "undoped_conductivity_over_relaxation_time_1e18_per_ohm_m_s": {"900 K": 0.0032}, "undoped_carriers_of_each_sign_per_cm3": {"900 K": 1.4e+16}, "fermi_level_below_the_valence_band_top_eV": {"300 K": [-0.07, 0.0, 0.1, 0.36], "600 K": [-0.2, -0.07, 0.07, 0.35], "900 K": [-0.35, -0.17, 0.03, 0.33]}, "conductivity_mass_in_electron_masses": {"300 K": [0.42, 0.42, 0.46, 0.5], "600 K": [0.45, 0.46, 0.47, 0.5], "900 K": [0.47, 0.48, 0.48, 0.51]}, "seebeck_mass_in_electron_masses": {"300 K": [0.68, 0.69, 0.83, 1.3], "600 K": [0.85, 0.86, 0.95, 1.3], "900 K": [1.0, 1.0, 1.1, 1.3]}, "highest_power_factor_over_relaxation_time_1e10_W_per_m_K2_s": {"300 K": 9.2, "600 K": 33, "900 K": 65}, "doping_at_that_power_factor_per_cm3": {"300 K": 8e+20, "600 K": 9e+20, "900 K": 1e+21}, "seebeck_coefficient_at_that_power_factor_microvolt_per_K": {"300 K": 45, "600 K": 81, "900 K": 108}, "with_a_coefficient_of_at_least_100_microvolt_per_K": {"highest_power_factor_over_relaxation_time_1e10_W_per_m_K2_s": {"300 K": 7.0, "600 K": 32}, "doping_at_that_power_factor_per_cm3": {"300 K": 1e+20, "600 K": 5e+20}, "seebeck_coefficient_at_that_power_factor_microvolt_per_K": {"300 K": 101, "600 K": 102}}, "gap_of_these_bands_eV": 1.19}, "ground_state": {"method": "r²SCAN", "program": "dft", "energy_above_hull_meV_per_atom": 5, "magnetic_order": "none"}, "notes_on_the_results": {"notes": ["The bands have a gap of 1.19 eV, against a gap of 1.28 eV without spin–orbit coupling.", "Within 0.3 eV of their top, the valence bands have maxima at Γ (one valley, shared by 2 bands) and at Γ (one valley, 0.27 eV lower).", "The undoped values hang on the gap, and the coefficient above all on the assumption that electrons and holes have the same relaxation time. At 900 K they hold only for a perfect crystal, since a real one's defects can outnumber so few carriers. At 300 and 600 K the gap is too wide for the sums to give them.", "The highest power factor is sought among the dopings of 10¹⁷ to 10²¹ per cm³ that give the coefficient the carriers' own sign, and leave the Fermi level within 0.5 eV of the gap. At 900 K it is still rising at one of those limits. At 300 and 600 K its coefficient is under 100 μV/K in size, so the carriers' own conduction of heat would leave a poor thermoelectric."], "on_the_method": {"known_error": "In our only tests with gaps over 1 eV in r²SCAN, on three oxides and TiCoSb, whose gaps reach 2.2 eV, it fell short of all 14 measured coefficients, typically by a third."}}, "run_times": {"this_property": ["r²SCAN+SOC single point with band energies, 2 runs (8 atoms, 54 k-points): 28 s (bands at 20 k-points) and 32 s (bands at 19 k-points) on 4 vCPUs (Intel Xeon).", "r²SCAN+SOC single point with band energies, 2 runs (8 atoms, 54 k-points): 16 s (bands at 65 k-points) and 19 s (bands at 70 k-points) on 16 vCPUs (AMD EPYC).", "BoltzTraP2, band interpolation and Boltzmann transport (8 atoms, 22 bands, 142 irreducible k-points): 12 s on 4 vCPUs (AMD EPYC).", "BoltzTraP2, band interpolation and search for valleys (8 atoms, 22 bands, 142 irreducible k-points): 13 s on 4 vCPUs (AMD EPYC).", "Together these used 15 vCPU-minutes."]}}